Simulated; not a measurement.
{"material": "amorphous SiZnO₃ on GaN", "family": "amorphous insulators on GaN and silicon carbide", "design": {"channel": "GaN", "host": "Zn", "guest": "Si", "share": 0.5, "nitrogen": 0}, "what": "one periodic stack of amorphous SiZnO₃ and GaN(0001), with two interfaces", "formula": "Ga120Zn26H18N120O87Si26", "method": "Quenched from the melt with the learned potential PET-MAD, and partly relaxed in r²SCAN with the channel's inner planes held. The barriers use this stack's line-up, HSE06 edges for the channel, and dielectric-dependent PBE0 edges for the vibrating glass. The channel is two mirrored halves, whose backs are capped with hydrogen and face each other across a gap.", "check_against_measurements": {"summary": "Barriers for holes were compared with 18 photoemission values from three groups, mostly of simple oxides on GaN. A change of insulator within one group's values was 0.63 eV off, against 1.03 eV for predicting no change, but among the metal oxides alone it was hardly better than predicting no change. Barriers for electrons failed the same check (1.6 eV off, no better than no change), and oxynitrides, the interface's own dipole and the other properties are unchecked.", "properties": {"barrier for holes": {"bar": "missed, with an error in a change of 0.63 eV, where 0.5 was allowed and predicting no change gives 1.03", "least_change_taken_as_resolved": "0.65 eV"}}, "failed": {"barrier for electrons": "an error in a change of 1.63 eV, against a bar of 0.50 and 1.60 for predicting no change"}}, "known_limit": "Against 12 measured cases on GaN and SiC, ten of this method's conduction edges were within about 0.8 eV, as often high as low. MgO's was about 3 eV too low, and that of an oxide of Al and Ti 1.5 eV too high. So a change in the barrier for electrons between insulators was no better than predicting none.", "caveats": ["By our own rule, a cell is partly crystallised if its cations' strongest Bragg peak is over half a perfect crystal's. Glassy ones have 0.15 to 0.4 of it, and some lie between.", "The hybrid's gaps of these glasses can miss those of real films by about 2 eV either way. Silica's is 9.9 eV against a measured 8.9 (Afanas'ev and Stesmans, 2000), and MgO's barriers on GaN are 2.3 eV for holes and 0.1 for electrons, against a measured 1.2 and 2.8 (Supardan and colleagues, 2019)."], "against_photoemission": "This very pair wasn't compared. In the check's SiO₂ on GaN, the barrier for holes is within 0.1 eV of the median of 2 series of measurements (whose values span 1.2 eV). In the check's ZnO on GaN, the barrier for holes is 0.71 eV below one group's measured value. This design may miss by another amount.", "quench_ps": 14.1, "partly_crystallised": false, "strongest_bragg_peak_of_the_cations": 0.207, "barriers_ev": {"electrons": 1.414, "holes": 1.837}, "r2scan_gap_at_one_k_point_ev": 1.222, "largest_force_left_ev_angstrom": 0.203, "structure_from_learned_potential": {"lattice_angstrom": [[9.567, 5.524, 0.0], [-9.567, 5.524, 0.0], [0.0, 0.0, 48.683]], "sites_fractional": [["Ga", 0.0006, 0.5014, 0.5696], ["Ga", 0.1595, 0.8358, 0.5764], ["Ga", 0.0006, 0.01, 0.5744], ["Ga", 0.1717, 0.3375, 0.5758], ["Ga", 0.3316, 0.6729, 0.5804], ["Ga", 0.3325, 0.1712, 0.5771], ["Ga", 0.5005, 0.5042, 0.5762], ["Ga", 0.6732, 0.8436, 0.5778], ["Ga", 0.5022, 0.0055, 0.5749], ["Ga", 0.6644, 0.3342, 0.5755], ["Ga", 0.8312, 0.6694, 0.5731], ["Ga", 0.8335, 0.1718, 0.5756], ["N", 0.1669, 0.6709, 0.5636], ["N", 0.3303, 0.0013, 0.5645], ["N", 0.1695, 0.1717, 0.5618], ["N", 0.3371, 0.5117, 0.5637], ["N", 0.5004, 0.8348, 0.565], ["N", 0.5011, 0.3375, 0.5628], ["N", 0.6647, 0.6725, 0.5636], ["N", 0.8307, 0.006, 0.5618], ["N", 0.6668, 0.1721, 0.5613], ["N", 0.8326, 0.5002, 0.5623], ["N", 0.9959, 0.839, 0.5619], ["N", 0.0044, 0.3365, 0.5628], ["Ga", 0.1694, 0.669, 0.5227], ["Ga", 0.3331, 0.0009, 0.5236], ["Ga", 0.1675, 0.1673, 0.5226], ["Ga", 0.3342, 0.5025, 0.5236], ["Ga", 0.5001, 0.8327, 0.5241], ["Ga", 0.4996, 0.3335, 0.523], ["Ga", 0.6652, 0.6676, 0.523], ["Ga", 0.8323, 0.0002, 0.5225], ["Ga", 0.6668, 0.1673, 0.5223], ["Ga", 0.8317, 0.4991, 0.5218], ["Ga", 0.0001, 0.8348, 0.5223], ["Ga", 0.0007, 0.3317, 0.5223], ["N", 0.0, 0.5, 0.5098], ["N", 0.1667, 0.8333, 0.5098], ["N", 0.0, 0.0, 0.5098], ["N", 0.1667, 0.3333, 0.5098], ["N", 0.3333, 0.6667, 0.5098], ["N", 0.3333, 0.1667, 0.5098], ["N", 0.5, 0.5, 0.5098], ["N", 0.6667, 0.8333, 0.5098], ["N", 0.5, 0.0, 0.5098], ["N", 0.6667, 0.3333, 0.5098], ["N", 0.8333, 0.6667, 0.5098], ["N", 0.8333, 0.1667, 0.5098], ["Ga", 0.0, 0.5, 0.4696], ["Ga", 0.1667, 0.8333, 0.4696], ["Ga", 0.0, 0.0, 0.4696], ["Ga", 0.1667, 0.3333, 0.4696], ["Ga", 0.3333, 0.6667, 0.4696], ["Ga", 0.3333, 0.1667, 0.4696], ["Ga", 0.5, 0.5, 0.4696], ["Ga", 0.6667, 0.8333, 0.4696], ["Ga", 0.5, 0.0, 0.4696], ["Ga", 0.6667, 0.3333, 0.4696], ["Ga", 0.8333, 0.6667, 0.4696], ["Ga", 0.8333, 0.1667, 0.4696], ["N", 0.1667, 0.6667, 0.4565], ["N", 0.3333, 1.0, 0.4565], ["N", 0.1667, 0.1667, 0.4565], ["N", 0.3333, 0.5, 0.4565], ["N", 0.5, 0.8333, 0.4565], ["N", 0.5, 0.3333, 0.4565], ["N", 0.6667, 0.6667, 0.4565], ["N", 0.8333, 1.0, 0.4565], ["N", 0.6667, 0.1667, 0.4565], ["N", 0.8333, 0.5, 0.4565], ["N", 0.0, 0.8333, 0.4565], ["N", 1.0, 0.3333, 0.4565], ["Ga", 0.1667, 0.6667, 0.4163], ["Ga", 0.3333, 1.0, 0.4163], ["Ga", 0.1667, 0.1667, 0.4163], ["Ga", 0.3333, 0.5, 0.4163], ["Ga", 0.5, 0.8333, 0.4163], ["Ga", 0.5, 0.3333, 0.4163], ["Ga", 0.6667, 0.6667, 0.4163], ["Ga", 0.8333, 1.0, 0.4163], ["Ga", 0.6667, 0.1667, 0.4163], ["Ga", 0.8333, 0.5, 0.4163], ["Ga", 0.0, 0.8333, 0.4163], ["Ga", 1.0, 0.3333, 0.4163], ["N", 0.0, 0.5, 0.4031], ["N", 0.1667, 0.8333, 0.4031], ["N", 0.0, 0.0, 0.4031], ["N", 0.1667, 0.3333, 0.4031], ["N", 0.3333, 0.6667, 0.4031], ["N", 0.3333, 0.1667, 0.4031], ["N", 0.5, 0.5, 0.4031], ["N", 0.6667, 0.8333, 0.4031], ["N", 0.5, 0.0, 0.4031], ["N", 0.6667, 0.3333, 0.4031], ["N", 0.8333, 0.6667, 0.4031], ["N", 0.8333, 0.1667, 0.4031], ["Ga", 0.0, 0.5, 0.3629], ["Ga", 0.1667, 0.8333, 0.3629], ["Ga", 0.0, 0.0, 0.3629], ["Ga", 0.1667, 0.3333, 0.3629], ["Ga", 0.3333, 0.6667, 0.3629], ["Ga", 0.3333, 0.1667, 0.3629], ["Ga", 0.5, 0.5, 0.3629], ["Ga", 0.6667, 0.8333, 0.3629], ["Ga", 0.5, 0.0, 0.3629], ["Ga", 0.6667, 0.3333, 0.3629], ["Ga", 0.8333, 0.6667, 0.3629], ["Ga", 0.8333, 0.1667, 0.3629], ["N", 0.1667, 0.6667, 0.3498], ["N", 0.3333, 1.0, 0.3498], ["N", 0.1667, 0.1667, 0.3498], ["N", 0.3333, 0.5, 0.3498], ["N", 0.5, 0.8333, 0.3498], ["N", 0.5, 0.3333, 0.3498], ["N", 0.6667, 0.6667, 0.3498], ["N", 0.8333, 1.0, 0.3498], ["N", 0.6667, 0.1667, 0.3498], ["N", 0.8333, 0.5, 0.3498], ["N", 0.0, 0.8333, 0.3498], ["N", 1.0, 0.3333, 0.3498], ["H", 0.3333, 1.0, 0.3288], ["H", 0.1667, 0.1667, 0.3288], ["H", 0.3333, 0.5, 0.3288], ["H", 0.5, 0.8333, 0.3288], ["H", 0.6667, 0.6667, 0.3288], ["H", 0.6667, 0.1667, 0.3288], ["H", 0.8333, 0.5, 0.3288], ["H", 0.0, 0.8333, 0.3288], ["H", 1.0, 0.3333, 0.3288], ["Ga", 0.0053, 0.4974, 0.9976], ["Ga", 0.1739, 0.83, 0.0017], ["Ga", 0.9964, 0.9976, 1.0], ["Ga", 0.1718, 0.3312, 0.9985], ["Ga", 0.337, 0.666, 0.0025], ["Ga", 0.3309, 0.1584, 0.9996], ["Ga", 0.504, 0.4998, 0.9976], ["Ga", 0.6698, 0.8346, 0.0006], ["Ga", 0.5027, 0.9973, 0.0004], ["Ga", 0.6641, 0.328, 0.9994], ["Ga", 0.8404, 0.6703, 0.9992], ["Ga", 0.8364, 0.1712, 0.0003], ["N", 0.1669, 0.6609, 0.0138], ["N", 0.3387, 0.999, 0.0143], ["N", 0.1654, 0.1617, 0.0124], ["N", 0.339, 0.4986, 0.0131], ["N", 0.5036, 0.8331, 0.0146], ["N", 0.4972, 0.3294, 0.0122], ["N", 0.6717, 0.6673, 0.0121], ["N", 0.8336, 0.0016, 0.0136], ["N", 0.6665, 0.1654, 0.0136], ["N", 0.8356, 0.4992, 0.0111], ["N", 0.0053, 0.8343, 0.0128], ["N", 0.0065, 0.334, 0.0131], ["Ga", 0.166, 0.665, 0.0535], ["Ga", 0.3346, 0.0005, 0.0537], ["Ga", 0.1665, 0.1663, 0.0527], ["Ga", 0.3342, 0.4991, 0.0529], ["Ga", 0.5007, 0.8338, 0.0539], ["Ga", 0.4995, 0.3329, 0.0525], ["Ga", 0.6669, 0.6663, 0.0527], ["Ga", 0.8333, 0.0006, 0.0533], ["Ga", 0.6666, 0.1665, 0.0533], ["Ga", 0.8342, 0.4999, 0.0522], ["Ga", 0.0005, 0.8336, 0.0531], ["Ga", 0.0015, 0.334, 0.0528], ["N", 0.0, 0.5, 0.0665], ["N", 0.1667, 0.8333, 0.0665], ["N", 0.0, 0.0, 0.0665], ["N", 0.1667, 0.3333, 0.0665], ["N", 0.3333, 0.6667, 0.0665], ["N", 0.3333, 0.1667, 0.0665], ["N", 0.5, 0.5, 0.0665], ["N", 0.6667, 0.8333, 0.0665], ["N", 0.5, 0.0, 0.0665], ["N", 0.6667, 0.3333, 0.0665], ["N", 0.8333, 0.6667, 0.0665], ["N", 0.8333, 0.1667, 0.0665], ["Ga", 0.0, 0.5, 0.1067], ["Ga", 0.1667, 0.8333, 0.1067], ["Ga", 0.0, 0.0, 0.1067], ["Ga", 0.1667, 0.3333, 0.1067], ["Ga", 0.3333, 0.6667, 0.1067], ["Ga", 0.3333, 0.1667, 0.1067], ["Ga", 0.5, 0.5, 0.1067], ["Ga", 0.6667, 0.8333, 0.1067], ["Ga", 0.5, 0.0, 0.1067], ["Ga", 0.6667, 0.3333, 0.1067], ["Ga", 0.8333, 0.6667, 0.1067], ["Ga", 0.8333, 0.1667, 0.1067], ["N", 0.1667, 0.6667, 0.1198], ["N", 0.3333, 1.0, 0.1198], ["N", 0.1667, 0.1667, 0.1198], ["N", 0.3333, 0.5, 0.1198], ["N", 0.5, 0.8333, 0.1198], ["N", 0.5, 0.3333, 0.1198], ["N", 0.6667, 0.6667, 0.1198], ["N", 0.8333, 1.0, 0.1198], ["N", 0.6667, 0.1667, 0.1198], ["N", 0.8333, 0.5, 0.1198], ["N", 0.0, 0.8333, 0.1198], ["N", 1.0, 0.3333, 0.1198], ["Ga", 0.1667, 0.6667, 0.16], ["Ga", 0.3333, 1.0, 0.16], ["Ga", 0.1667, 0.1667, 0.16], ["Ga", 0.3333, 0.5, 0.16], ["Ga", 0.5, 0.8333, 0.16], ["Ga", 0.5, 0.3333, 0.16], ["Ga", 0.6667, 0.6667, 0.16], ["Ga", 0.8333, 1.0, 0.16], ["Ga", 0.6667, 0.1667, 0.16], ["Ga", 0.8333, 0.5, 0.16], ["Ga", 0.0, 0.8333, 0.16], ["Ga", 1.0, 0.3333, 0.16], ["N", 0.0, 0.5, 0.1732], ["N", 0.1667, 0.8333, 0.1732], ["N", 0.0, 0.0, 0.1732], ["N", 0.1667, 0.3333, 0.1732], ["N", 0.3333, 0.6667, 0.1732], ["N", 0.3333, 0.1667, 0.1732], ["N", 0.5, 0.5, 0.1732], ["N", 0.6667, 0.8333, 0.1732], ["N", 0.5, 0.0, 0.1732], ["N", 0.6667, 0.3333, 0.1732], ["N", 0.8333, 0.6667, 0.1732], ["N", 0.8333, 0.1667, 0.1732], ["Ga", 0.0, 0.5, 0.2134], ["Ga", 0.1667, 0.8333, 0.2134], ["Ga", 0.0, 0.0, 0.2134], ["Ga", 0.1667, 0.3333, 0.2134], ["Ga", 0.3333, 0.6667, 0.2134], ["Ga", 0.3333, 0.1667, 0.2134], ["Ga", 0.5, 0.5, 0.2134], ["Ga", 0.6667, 0.8333, 0.2134], ["Ga", 0.5, 0.0, 0.2134], ["Ga", 0.6667, 0.3333, 0.2134], ["Ga", 0.8333, 0.6667, 0.2134], ["Ga", 0.8333, 0.1667, 0.2134], ["N", 0.1667, 0.6667, 0.2265], ["N", 0.3333, 1.0, 0.2265], ["N", 0.1667, 0.1667, 0.2265], ["N", 0.3333, 0.5, 0.2265], ["N", 0.5, 0.8333, 0.2265], ["N", 0.5, 0.3333, 0.2265], ["N", 0.6667, 0.6667, 0.2265], ["N", 0.8333, 1.0, 0.2265], ["N", 0.6667, 0.1667, 0.2265], ["N", 0.8333, 0.5, 0.2265], ["N", 0.0, 0.8333, 0.2265], ["N", 1.0, 0.3333, 0.2265], ["H", 0.3333, 1.0, 0.2475], ["H", 0.1667, 0.1667, 0.2475], ["H", 0.3333, 0.5, 0.2475], ["H", 0.5, 0.8333, 0.2475], ["H", 0.6667, 0.6667, 0.2475], ["H", 0.6667, 0.1667, 0.2475], ["H", 0.8333, 0.5, 0.2475], ["H", 0.0, 0.8333, 0.2475], ["H", 1.0, 0.3333, 0.2475], ["Zn", 0.5872, 0.9302, 0.6387], ["O", 0.2162, 0.3668, 0.6118], ["O", 0.7289, 0.6052, 0.7259], ["O", 0.0523, 0.3593, 0.7953], ["O", 0.297, 0.6983, 0.883], ["O", 0.8517, 0.8264, 0.9133], ["O", 0.873, 0.0739, 0.908], ["O", 0.3648, 0.6854, 0.9647], ["Si", 0.0076, 0.6791, 0.7858], ["O", 0.2936, 0.6005, 0.7997], ["Zn", 0.6911, 0.5021, 0.9462], ["Zn", 0.907, 0.4394, 0.726], ["O", 0.3309, 0.0185, 0.7341], ["Zn", 0.6549, 0.2477, 0.7799], ["O", 0.4622, 0.7905, 0.6623], ["Zn", 0.3613, 0.3754, 0.9391], ["Zn", 0.4251, 0.2126, 0.8287], ["O", 0.887, 0.5704, 0.8064], ["O", 0.6609, 0.3231, 0.615], ["O", 0.3098, 0.5115, 0.9171], ["O", 0.1511, 0.3339, 0.6947], ["O", 0.8712, 0.6269, 0.869], ["Zn", 0.2877, 0.4088, 0.7432], ["Zn", 0.7411, 0.9964, 0.7428], ["O", 0.8222, 0.8651, 0.7487], ["Si", 0.167, 0.4707, 0.8181], ["O", 0.0619, 0.0358, 0.8798], ["Zn", 0.9289, 0.0541, 0.7996], ["O", 0.3788, 0.2983, 0.8616], ["O", 0.7166, 0.9261, 0.8171], ["Si", 0.9315, 0.8388, 0.9427], ["O", 0.2331, 0.3858, 0.8334], ["Si", 0.9586, 0.7343, 0.6287], ["O", 0.6508, 0.8473, 0.9623], ["O", 0.9324, 0.7099, 0.7602], ["O", 0.3305, 0.2022, 0.6139], ["Zn", 0.6951, 0.6789, 0.869], ["O", 0.3167, 0.7152, 0.6168], ["O", 0.6267, 0.455, 0.8821], ["O", 0.9235, 0.8478, 0.6425], ["Si", 0.8726, 0.9593, 0.6322], ["O", 0.5002, 0.6333, 0.8787], ["O", 0.3109, 0.1142, 0.9623], ["O", 0.4251, 0.5375, 0.6966], ["O", 0.5488, 0.0422, 0.6112], ["O", 0.7886, 0.8928, 0.8673], ["O", 0.7013, 0.0851, 0.8595], ["O", 0.2413, 0.5407, 0.6594], ["O", 0.3306, 0.0342, 0.786], ["O", 0.1289, 0.0193, 0.7084], ["Si", 0.7787, 0.6617, 0.6941], ["Si", 0.2901, 0.1283, 0.7194], ["O", 0.4391, 0.2798, 0.9163], ["O", 0.2259, 0.0883, 0.8267], ["O", 0.2031, 0.3433, 0.9617], ["Si", 0.9118, 0.9699, 0.8933], ["O", 0.943, 0.1207, 0.8365], ["O", 0.0311, 0.5543, 0.7003], ["Si", 0.2398, 0.964, 0.9463], ["O", 0.6303, 0.9428, 0.7113], ["Zn", 0.4129, 0.4887, 0.8505], ["Zn", 0.6409, 0.739, 0.8079], ["Zn", 0.5031, 0.4045, 0.6916], ["O", 0.8601, 0.129, 0.7714], ["O", 0.8758, 0.2732, 0.7018], ["Zn", 0.8386, 0.3402, 0.9434], ["Si", 0.4, 0.9889, 0.7608], ["Si", 0.3972, 0.6538, 0.8997], ["O", 0.9373, 0.9604, 0.963], ["O", 0.9869, 0.0541, 0.6096], ["O", 0.7467, 0.7853, 0.6883], ["O", 0.5295, 0.5001, 0.9602], ["Si", 0.9508, 0.2982, 0.7695], ["Si", 0.7877, 0.4847, 0.8871], ["Zn", 0.8151, 0.0321, 0.9444], ["Si", 0.0063, 0.2587, 0.712], ["O", 0.4959, 0.4761, 0.6146], ["O", 0.5293, 0.1864, 0.8712], ["Si", 0.7838, 0.0097, 0.8463], ["O", 0.3095, 0.5834, 0.7466], ["O", 0.9542, 0.6153, 0.649], ["Zn", 0.527, 0.1581, 0.9377], ["Si", 0.4993, 0.8257, 0.9524], ["O", 0.3358, 0.3612, 0.6576], ["Si", 0.6799, 0.1894, 0.6248], ["O", 0.8161, 0.6374, 0.6104], ["O", 0.2018, 0.7523, 0.6659], ["O", 0.684, 0.5244, 0.6741], ["O", 0.5677, 0.0805, 0.7612], ["O", 0.1018, 0.8213, 0.8037], ["Zn", 0.6665, 0.4889, 0.6343], ["Si", 0.3028, 0.7027, 0.6503], ["Zn", 0.7334, 0.0934, 0.6869], ["O", 0.7994, 0.3579, 0.8715], ["Zn", 0.9446, 0.9631, 0.6887], ["O", 0.359, 0.8262, 0.7649], ["O", 0.5859, 0.3131, 0.8072], ["O", 0.8438, 0.3563, 0.7617], ["Si", 0.785, 0.7061, 0.7539], ["O", 0.0192, 0.49, 0.9599], ["O", 0.0985, 0.5313, 0.8378], ["O", 0.8254, 0.2169, 0.6112], ["O", 0.9447, 0.0948, 0.7177], ["O", 0.0896, 0.9057, 0.9315], ["O", 0.6729, 0.6366, 0.7786], ["Zn", 0.0318, 0.0123, 0.7433], ["Si", 0.2695, 0.6587, 0.7702], ["Zn", 0.1869, 0.5006, 0.9472], ["O", 0.3485, 0.9957, 0.9207], ["O", 0.6046, 0.5926, 0.8329], ["O", 0.4102, 0.2178, 0.6975], ["O", 0.8152, 0.487, 0.9193], ["O", 0.2718, 0.2345, 0.741], ["O", 0.8544, 0.6915, 0.9599], ["Si", 0.0416, 0.6638, 0.6785], ["O", 0.5058, 0.9725, 0.9618], ["Si", 0.6821, 0.1939, 0.8796], ["O", 0.4889, 0.7989, 0.9191], ["Zn", 0.6877, 0.5108, 0.8093], ["Zn", 0.5543, 0.7595, 0.6958], ["Si", 0.2855, 0.4489, 0.6776], ["Zn", 0.3238, 0.8525, 0.8999], ["Zn", 0.142, 0.1759, 0.8522], ["O", 0.2116, 0.8344, 0.9654], ["O", 0.1043, 0.6234, 0.7714], ["O", 0.6588, 0.1357, 0.6557], ["Zn", 0.9691, 0.5808, 0.8433], ["Si", 0.3372, 0.3436, 0.6245], ["O", 0.8347, 0.1861, 0.9634], ["O", 0.6595, 0.3181, 0.9614], ["O", 0.8635, 0.0333, 0.6598], ["O", 0.0537, 0.3395, 0.7421], ["Si", 0.1798, 0.9911, 0.7997], ["O", 0.1, 0.8076, 0.6116], ["O", 0.7135, 0.8796, 0.6164], ["O", 0.07, 0.022, 0.7824], ["O", 0.6776, 0.1784, 0.9122], ["Si", 0.4841, 0.2986, 0.8849], ["O", 0.9502, 0.7333, 0.6918]]}, "structure_after_r2scan": {"lattice_angstrom": [[9.567, 5.524, 0.0], [-9.567, 5.524, 0.0], [0.0, 0.0, 48.683]], "sites_fractional": [["Ga", 0.9995, 0.4996, 0.5702], ["Ga", 0.1568, 0.8309, 0.577], ["Ga", 0.9987, 0.0061, 0.5744], ["Ga", 0.1687, 0.3344, 0.5757], ["Ga", 0.3299, 0.6704, 0.5804], ["Ga", 0.3303, 0.1671, 0.5773], ["Ga", 0.4973, 0.5, 0.5767], ["Ga", 0.6702, 0.8374, 0.577], ["Ga", 0.5011, 0.0006, 0.5766], ["Ga", 0.6622, 0.3303, 0.5761], ["Ga", 0.8288, 0.6645, 0.5736], ["Ga", 0.8307, 0.1695, 0.5764], ["N", 0.166, 0.6684, 0.5634], ["N", 0.3292, 0.9974, 0.5653], ["N", 0.1675, 0.1685, 0.5619], ["N", 0.3348, 0.5081, 0.5639], ["N", 0.4987, 0.8317, 0.5649], ["N", 0.4991, 0.3343, 0.5631], ["N", 0.6624, 0.6666, 0.5634], ["N", 0.8296, 0.0044, 0.5622], ["N", 0.6637, 0.1681, 0.5619], ["N", 0.8304, 0.4961, 0.5624], ["N", 0.9937, 0.8346, 0.5622], ["N", 0.0014, 0.3335, 0.5631], ["Ga", 0.1691, 0.6686, 0.5228], ["Ga", 0.3332, 0.0004, 0.524], ["Ga", 0.1673, 0.1669, 0.5226], ["Ga", 0.3342, 0.5023, 0.5237], ["Ga", 0.4998, 0.8327, 0.5241], ["Ga", 0.4996, 0.3333, 0.5232], ["Ga", 0.665, 0.6668, 0.523], ["Ga", 0.8324, 0.0004, 0.5228], ["Ga", 0.6662, 0.1667, 0.5227], ["Ga", 0.8315, 0.4987, 0.5219], ["Ga", 0.9997, 0.8342, 0.5226], ["Ga", 0.0002, 0.3314, 0.5224], ["N", 0.0, 0.5, 0.5098], ["N", 0.1667, 0.8333, 0.5098], ["N", 0.0, 0.0, 0.5098], ["N", 0.1667, 0.3333, 0.5098], ["N", 0.3333, 0.6667, 0.5098], ["N", 0.3333, 0.1667, 0.5098], ["N", 0.5, 0.5, 0.5098], ["N", 0.6667, 0.8333, 0.5098], ["N", 0.5, 0.0, 0.5098], ["N", 0.6667, 0.3333, 0.5098], ["N", 0.8333, 0.6667, 0.5098], ["N", 0.8333, 0.1667, 0.5098], ["Ga", 0.0, 0.5, 0.4696], ["Ga", 0.1667, 0.8333, 0.4696], ["Ga", 0.0, 0.0, 0.4696], ["Ga", 0.1667, 0.3333, 0.4696], ["Ga", 0.3333, 0.6667, 0.4696], ["Ga", 0.3333, 0.1667, 0.4696], ["Ga", 0.5, 0.5, 0.4696], ["Ga", 0.6667, 0.8333, 0.4696], ["Ga", 0.5, 0.0, 0.4696], ["Ga", 0.6667, 0.3333, 0.4696], ["Ga", 0.8333, 0.6667, 0.4696], ["Ga", 0.8333, 0.1667, 0.4696], ["N", 0.1667, 0.6667, 0.4565], ["N", 0.3333, 1.0, 0.4565], ["N", 0.1667, 0.1667, 0.4565], ["N", 0.3333, 0.5, 0.4565], ["N", 0.5, 0.8333, 0.4565], ["N", 0.5, 0.3333, 0.4565], ["N", 0.6667, 0.6667, 0.4565], ["N", 0.8333, 1.0, 0.4565], ["N", 0.6667, 0.1667, 0.4565], ["N", 0.8333, 0.5, 0.4565], ["N", 0.0, 0.8333, 0.4565], ["N", 1.0, 0.3333, 0.4565], ["Ga", 0.1667, 0.6667, 0.4163], ["Ga", 0.3333, 1.0, 0.4163], ["Ga", 0.1667, 0.1667, 0.4163], ["Ga", 0.3333, 0.5, 0.4163], ["Ga", 0.5, 0.8333, 0.4163], ["Ga", 0.5, 0.3333, 0.4163], ["Ga", 0.6667, 0.6667, 0.4163], ["Ga", 0.8333, 1.0, 0.4163], ["Ga", 0.6667, 0.1667, 0.4163], ["Ga", 0.8333, 0.5, 0.4163], ["Ga", 0.0, 0.8333, 0.4163], ["Ga", 1.0, 0.3333, 0.4163], ["N", 0.0, 0.5, 0.4031], ["N", 0.1667, 0.8333, 0.4031], ["N", 0.0, 0.0, 0.4031], ["N", 0.1667, 0.3333, 0.4031], ["N", 0.3333, 0.6667, 0.4031], ["N", 0.3333, 0.1667, 0.4031], ["N", 0.5, 0.5, 0.4031], ["N", 0.6667, 0.8333, 0.4031], ["N", 0.5, 0.0, 0.4031], ["N", 0.6667, 0.3333, 0.4031], ["N", 0.8333, 0.6667, 0.4031], ["N", 0.8333, 0.1667, 0.4031], ["Ga", 0.0, 0.5, 0.3629], ["Ga", 0.1667, 0.8333, 0.3629], ["Ga", 0.0, 0.0, 0.3629], ["Ga", 0.1667, 0.3333, 0.3629], ["Ga", 0.3333, 0.6667, 0.3629], ["Ga", 0.3333, 0.1667, 0.3629], ["Ga", 0.5, 0.5, 0.3629], ["Ga", 0.6667, 0.8333, 0.3629], ["Ga", 0.5, 0.0, 0.3629], ["Ga", 0.6667, 0.3333, 0.3629], ["Ga", 0.8333, 0.6667, 0.3629], ["Ga", 0.8333, 0.1667, 0.3629], ["N", 0.1667, 0.6667, 0.3498], ["N", 0.3333, 1.0, 0.3498], ["N", 0.1667, 0.1667, 0.3498], ["N", 0.3333, 0.5, 0.3498], ["N", 0.5, 0.8333, 0.3498], ["N", 0.5, 0.3333, 0.3498], ["N", 0.6667, 0.6667, 0.3498], ["N", 0.8333, 1.0, 0.3498], ["N", 0.6667, 0.1667, 0.3498], ["N", 0.8333, 0.5, 0.3498], ["N", 0.0, 0.8333, 0.3498], ["N", 1.0, 0.3333, 0.3498], ["H", 0.3333, 1.0, 0.3288], ["H", 0.1667, 0.1667, 0.3288], ["H", 0.3333, 0.5, 0.3288], ["H", 0.5, 0.8333, 0.3288], ["H", 0.6667, 0.6667, 0.3288], ["H", 0.6667, 0.1667, 0.3288], ["H", 0.8333, 0.5, 0.3288], ["H", 0.0, 0.8333, 0.3288], ["H", 1.0, 0.3333, 0.3288], ["Ga", 0.0045, 0.4968, 0.9979], ["Ga", 0.1737, 0.8297, 0.002], ["Ga", 0.996, 0.9967, 0.0002], ["Ga", 0.1714, 0.3312, 0.9987], ["Ga", 0.3366, 0.6653, 0.0026], ["Ga", 0.3302, 0.1574, 0.9998], ["Ga", 0.503, 0.4988, 0.9979], ["Ga", 0.6692, 0.834, 0.0007], ["Ga", 0.5027, 0.9969, 0.0008], ["Ga", 0.6633, 0.3271, 0.9998], ["Ga", 0.8394, 0.6695, 0.9995], ["Ga", 0.8365, 0.1706, 0.0005], ["N", 0.1669, 0.6606, 0.0139], ["N", 0.3387, 0.9985, 0.0145], ["N", 0.1651, 0.1613, 0.0124], ["N", 0.3387, 0.4984, 0.0132], ["N", 0.5034, 0.8327, 0.0147], ["N", 0.4965, 0.3285, 0.0123], ["N", 0.6709, 0.6667, 0.0122], ["N", 0.8334, 0.0008, 0.0136], ["N", 0.6666, 0.1648, 0.0137], ["N", 0.8349, 0.4986, 0.0113], ["N", 0.005, 0.8336, 0.0129], ["N", 0.0063, 0.3337, 0.0133], ["Ga", 0.166, 0.665, 0.0535], ["Ga", 0.3347, 0.0005, 0.0538], ["Ga", 0.1664, 0.1664, 0.0528], ["Ga", 0.3342, 0.4991, 0.053], ["Ga", 0.5007, 0.8338, 0.054], ["Ga", 0.4993, 0.3328, 0.0526], ["Ga", 0.6667, 0.6663, 0.0527], ["Ga", 0.8332, 0.0005, 0.0534], ["Ga", 0.6665, 0.1664, 0.0533], ["Ga", 0.834, 0.4998, 0.0523], ["Ga", 0.0004, 0.8335, 0.0532], ["Ga", 0.0015, 0.334, 0.0529], ["N", 0.0, 0.5, 0.0665], ["N", 0.1667, 0.8333, 0.0665], ["N", 0.0, 0.0, 0.0665], ["N", 0.1667, 0.3333, 0.0665], ["N", 0.3333, 0.6667, 0.0665], ["N", 0.3333, 0.1667, 0.0665], ["N", 0.5, 0.5, 0.0665], ["N", 0.6667, 0.8333, 0.0665], ["N", 0.5, 0.0, 0.0665], ["N", 0.6667, 0.3333, 0.0665], ["N", 0.8333, 0.6667, 0.0665], ["N", 0.8333, 0.1667, 0.0665], ["Ga", 0.0, 0.5, 0.1067], ["Ga", 0.1667, 0.8333, 0.1067], ["Ga", 0.0, 0.0, 0.1067], ["Ga", 0.1667, 0.3333, 0.1067], ["Ga", 0.3333, 0.6667, 0.1067], ["Ga", 0.3333, 0.1667, 0.1067], ["Ga", 0.5, 0.5, 0.1067], ["Ga", 0.6667, 0.8333, 0.1067], ["Ga", 0.5, 0.0, 0.1067], ["Ga", 0.6667, 0.3333, 0.1067], ["Ga", 0.8333, 0.6667, 0.1067], ["Ga", 0.8333, 0.1667, 0.1067], ["N", 0.1667, 0.6667, 0.1198], ["N", 0.3333, 1.0, 0.1198], ["N", 0.1667, 0.1667, 0.1198], ["N", 0.3333, 0.5, 0.1198], ["N", 0.5, 0.8333, 0.1198], ["N", 0.5, 0.3333, 0.1198], ["N", 0.6667, 0.6667, 0.1198], ["N", 0.8333, 1.0, 0.1198], ["N", 0.6667, 0.1667, 0.1198], ["N", 0.8333, 0.5, 0.1198], ["N", 0.0, 0.8333, 0.1198], ["N", 1.0, 0.3333, 0.1198], ["Ga", 0.1667, 0.6667, 0.16], ["Ga", 0.3333, 1.0, 0.16], ["Ga", 0.1667, 0.1667, 0.16], ["Ga", 0.3333, 0.5, 0.16], ["Ga", 0.5, 0.8333, 0.16], ["Ga", 0.5, 0.3333, 0.16], ["Ga", 0.6667, 0.6667, 0.16], ["Ga", 0.8333, 1.0, 0.16], ["Ga", 0.6667, 0.1667, 0.16], ["Ga", 0.8333, 0.5, 0.16], ["Ga", 0.0, 0.8333, 0.16], ["Ga", 1.0, 0.3333, 0.16], ["N", 0.0, 0.5, 0.1732], ["N", 0.1667, 0.8333, 0.1732], ["N", 0.0, 0.0, 0.1732], ["N", 0.1667, 0.3333, 0.1732], ["N", 0.3333, 0.6667, 0.1732], ["N", 0.3333, 0.1667, 0.1732], ["N", 0.5, 0.5, 0.1732], ["N", 0.6667, 0.8333, 0.1732], ["N", 0.5, 0.0, 0.1732], ["N", 0.6667, 0.3333, 0.1732], ["N", 0.8333, 0.6667, 0.1732], ["N", 0.8333, 0.1667, 0.1732], ["Ga", 0.0, 0.5, 0.2134], ["Ga", 0.1667, 0.8333, 0.2134], ["Ga", 0.0, 0.0, 0.2134], ["Ga", 0.1667, 0.3333, 0.2134], ["Ga", 0.3333, 0.6667, 0.2134], ["Ga", 0.3333, 0.1667, 0.2134], ["Ga", 0.5, 0.5, 0.2134], ["Ga", 0.6667, 0.8333, 0.2134], ["Ga", 0.5, 0.0, 0.2134], ["Ga", 0.6667, 0.3333, 0.2134], ["Ga", 0.8333, 0.6667, 0.2134], ["Ga", 0.8333, 0.1667, 0.2134], ["N", 0.1667, 0.6667, 0.2265], ["N", 0.3333, 1.0, 0.2265], ["N", 0.1667, 0.1667, 0.2265], ["N", 0.3333, 0.5, 0.2265], ["N", 0.5, 0.8333, 0.2265], ["N", 0.5, 0.3333, 0.2265], ["N", 0.6667, 0.6667, 0.2265], ["N", 0.8333, 1.0, 0.2265], ["N", 0.6667, 0.1667, 0.2265], ["N", 0.8333, 0.5, 0.2265], ["N", 0.0, 0.8333, 0.2265], ["N", 1.0, 0.3333, 0.2265], ["H", 0.3333, 1.0, 0.2475], ["H", 0.1667, 0.1667, 0.2475], ["H", 0.3333, 0.5, 0.2475], ["H", 0.5, 0.8333, 0.2475], ["H", 0.6667, 0.6667, 0.2475], ["H", 0.6667, 0.1667, 0.2475], ["H", 0.8333, 0.5, 0.2475], ["H", 0.0, 0.8333, 0.2475], ["H", 1.0, 0.3333, 0.2475], ["Zn", 0.6231, 0.938, 0.6433], ["O", 0.2048, 0.3544, 0.612], ["O", 0.7157, 0.5937, 0.7264], ["O", 0.0537, 0.3505, 0.7944], ["O", 0.3029, 0.7027, 0.8816], ["O", 0.8501, 0.8246, 0.9136], ["O", 0.878, 0.0751, 0.9084], ["O", 0.3645, 0.6849, 0.965], ["Si", 0.0007, 0.6758, 0.7855], ["O", 0.2812, 0.601, 0.8017], ["Zn", 0.6866, 0.4987, 0.9461], ["Zn", 0.9205, 0.4604, 0.7306], ["O", 0.3009, 0.9958, 0.7339], ["Zn", 0.6452, 0.2428, 0.7791], ["O", 0.464, 0.7909, 0.662], ["Zn", 0.3578, 0.3759, 0.9387], ["Zn", 0.418, 0.2105, 0.8279], ["O", 0.8833, 0.5717, 0.807], ["O", 0.6527, 0.3133, 0.6156], ["O", 0.3068, 0.5137, 0.9169], ["O", 0.1067, 0.3133, 0.6898], ["O", 0.8665, 0.623, 0.8691], ["Zn", 0.2791, 0.4038, 0.7389], ["Zn", 0.7385, 0.9885, 0.7428], ["O", 0.8167, 0.8593, 0.7478], ["Si", 0.1599, 0.4611, 0.8185], ["O", 0.0622, 0.0324, 0.8799], ["Zn", 0.9299, 0.0581, 0.8005], ["O", 0.3766, 0.2943, 0.8615], ["O", 0.714, 0.9241, 0.8179], ["Si", 0.9295, 0.8359, 0.9429], ["O", 0.2326, 0.3816, 0.8334], ["Si", 0.9514, 0.7142, 0.6292], ["O", 0.6496, 0.8466, 0.9624], ["O", 0.9222, 0.6991, 0.7596], ["O", 0.3265, 0.1945, 0.6142], ["Zn", 0.6956, 0.6763, 0.8692], ["O", 0.3106, 0.7063, 0.6167], ["O", 0.6225, 0.4498, 0.8828], ["O", 0.9135, 0.8243, 0.6438], ["Si", 0.8637, 0.9315, 0.6309], ["O", 0.5014, 0.6301, 0.8794], ["O", 0.3084, 0.11, 0.9626], ["O", 0.3805, 0.4878, 0.7007], ["O", 0.5513, 0.03, 0.6131], ["O", 0.7883, 0.892, 0.8677], ["O", 0.6985, 0.0814, 0.8605], ["O", 0.2447, 0.5391, 0.6596], ["O", 0.3263, 0.0368, 0.7852], ["O", 0.1077, 0.0071, 0.7064], ["Si", 0.7642, 0.6461, 0.6944], ["Si", 0.27, 0.1097, 0.7176], ["O", 0.4331, 0.2766, 0.9165], ["O", 0.2192, 0.083, 0.8265], ["O", 0.2018, 0.3448, 0.9619], ["Si", 0.9121, 0.9682, 0.8935], ["O", 0.9405, 0.1212, 0.8374], ["O", 0.0387, 0.5524, 0.7022], ["Si", 0.238, 0.9606, 0.9463], ["O", 0.6078, 0.9422, 0.7143], ["Zn", 0.4121, 0.4874, 0.8507], ["Zn", 0.6395, 0.738, 0.8085], ["Zn", 0.4792, 0.3817, 0.6905], ["O", 0.8532, 0.1232, 0.7717], ["O", 0.8445, 0.2729, 0.7058], ["Zn", 0.8366, 0.3375, 0.9435], ["Si", 0.3868, 0.983, 0.7598], ["Si", 0.3974, 0.6547, 0.8993], ["O", 0.937, 0.9581, 0.9632], ["O", 0.9871, 0.032, 0.6106], ["O", 0.734, 0.7731, 0.6897], ["O", 0.5262, 0.4975, 0.9604], ["Si", 0.9461, 0.2924, 0.7694], ["Si", 0.7839, 0.4818, 0.8875], ["Zn", 0.814, 0.0303, 0.9444], ["Si", 0.9762, 0.2506, 0.7109], ["O", 0.4857, 0.4685, 0.6154], ["O", 0.5266, 0.1816, 0.8725], ["Si", 0.7815, 0.0079, 0.8469], ["O", 0.3024, 0.5761, 0.7488], ["O", 0.9488, 0.5966, 0.6497], ["Zn", 0.5253, 0.1545, 0.9382], ["Si", 0.4981, 0.825, 0.9524], ["O", 0.3175, 0.3429, 0.6578], ["Si", 0.6752, 0.1821, 0.6259], ["O", 0.809, 0.621, 0.6108], ["O", 0.1977, 0.7443, 0.6661], ["O", 0.6633, 0.5109, 0.6743], ["O", 0.5536, 0.0837, 0.7579], ["O", 0.0978, 0.8204, 0.8023], ["Zn", 0.6548, 0.4778, 0.6345], ["Si", 0.303, 0.7, 0.6502], ["Zn", 0.6709, 0.111, 0.6955], ["O", 0.7963, 0.3549, 0.8721], ["Zn", 0.9249, 0.9582, 0.6882], ["O", 0.3516, 0.8236, 0.7665], ["O", 0.5818, 0.3089, 0.8074], ["O", 0.8413, 0.3553, 0.7639], ["Si", 0.7768, 0.6996, 0.7535], ["O", 0.0163, 0.4879, 0.9603], ["O", 0.0785, 0.5039, 0.8391], ["O", 0.8216, 0.2107, 0.6123], ["O", 0.9205, 0.087, 0.7166], ["O", 0.0872, 0.9007, 0.9317], ["O", 0.6689, 0.6354, 0.779], ["Zn", 0.0255, 0.0176, 0.7426], ["Si", 0.2622, 0.6548, 0.7712], ["Zn", 0.1838, 0.5005, 0.9469], ["O", 0.3476, 0.9931, 0.9208], ["O", 0.6035, 0.5908, 0.8332], ["O", 0.4005, 0.1948, 0.6973], ["O", 0.8135, 0.4861, 0.9196], ["O", 0.2487, 0.2183, 0.7381], ["O", 0.851, 0.6892, 0.9603], ["Si", 0.0371, 0.6516, 0.6791], ["O", 0.5049, 0.9716, 0.9621], ["Si", 0.68, 0.1911, 0.8804], ["O", 0.4868, 0.7985, 0.9192], ["Zn", 0.682, 0.5069, 0.809], ["Zn", 0.561, 0.7777, 0.6948], ["Si", 0.2579, 0.4252, 0.6773], ["Zn", 0.3281, 0.8562, 0.8987], ["Zn", 0.1408, 0.174, 0.8525], ["O", 0.2108, 0.8325, 0.9657], ["O", 0.0954, 0.6173, 0.7711], ["O", 0.6579, 0.1391, 0.6575], ["Zn", 0.9607, 0.5694, 0.8435], ["Si", 0.3271, 0.3331, 0.6245], ["O", 0.8341, 0.184, 0.9637], ["O", 0.6572, 0.3158, 0.9618], ["O", 0.8316, 0.0002, 0.657], ["O", 0.0421, 0.3314, 0.7408], ["Si", 0.1745, 0.9903, 0.7988], ["O", 0.0915, 0.7884, 0.6118], ["O", 0.7086, 0.8532, 0.6148], ["O", 0.0634, 0.0206, 0.7819], ["O", 0.6784, 0.1768, 0.9131], ["Si", 0.4799, 0.2936, 0.8852], ["O", 0.9336, 0.7088, 0.6922]]}, "definitions": "The barrier for holes is the channel's valence edge less the insulator's, and that for electrons is the insulator's conduction edge less the channel's. By our own rule, the glass's valence edge passes over one filled level for every 20 anions, which in oxides usually puts it 0.2 to 0.7 eV under the highest, and with nitrogen can put it further. Its conduction edge passes over up to as many empty levels that are spread over fewer than ten atoms.", "run_times": ["r²SCAN and HSE06 on the channel's crystal (4 atoms): 11 s on 16 vCPUs (Intel Xeon).", "melt, quench and vibrations of the glass with PET-MAD, 6 runs (125 atoms): 3,108 to 3,259 s each on 4 vCPUs (AMD EPYC).", "r²SCAN relaxation of the glass in the DFT code, 6 runs (125 atoms): 172 to 608 s each on 16 vCPUs (AMD EPYC, Intel Xeon).", "levels of the glass in the DFT code, once with HSE06 and twice with dielectric-dependent PBE0, 6 runs (125 atoms): 510 to 662 s each on 16 vCPUs (AMD EPYC, Intel Xeon).", "melt and quench of the insulator on the channel with PET-MAD, 10 runs (307 atoms): 1,429 to 1,799 s each on 16 vCPUs (AMD EPYC).", "r²SCAN relaxation of the stack in the DFT code, 10 runs (397 atoms): 340 to 1,220 s each on 16 vCPUs (Intel Xeon)."]}